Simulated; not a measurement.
{"formula": "Mg4SnSi", "space_group": "R-3m", "property": "electronic permittivity and Born charges", "method": {"name": "HSE06 perturbation theory, with the ions held, on the structure from r²SCAN", "program": "dft", "known_error": "In our tests of HSE06 on 19 crystals without moments, the electronic permittivity was typically 2% from the measured one, and at worst 35% too low."}, "notes": ["The indices and the reflectance, at normal incidence, hold well below the gap and above the vibrations, and the polarisability is by Clausius and Mossotti's relation. A single permittivity is a mean over directions, and the single index and the reflectance follow from the mean electronic permittivity. The principal indices are listed lowest first, and the birefringence is their spread.", "Tensors have x along a and y in the plane of a and b, and a Born tensor is that of the atom at its site's listed position, with a row for each direction of the field. An element's sites are numbered in the structure's order.", "The structure's stability wasn't tested in HSE06.", "The remaining notes are on the crystal's structure and ground state.", "With spin–orbit coupling a gap in r²SCAN is usually too narrow, so it needn't be nearer the real one than the gap without."], "caution": "Some of these results are doubtful; see the notes after them.", "structure": {"cell": {"a": 4.636, "c": 22.674}, "sites": [["Mg", "6c", 0, 0, 0.1283], ["Mg", "6c", 0, 0, 0.3788], ["Sn", "3a", 0, 0, 0], ["Si", "3b", 0, 0, 0.5]], "relaxed_in": "r²SCAN", "starting_structure": "a calculated one from the Materials Project"}, "values": {"electronic_permittivity": 14.3, "refractive_index": 3.78, "principal_refractive_indices": [3.776, 3.776, 3.789], "birefringence": 0.013, "reflectance_below_the_gap": 0.338, "electronic_polarisability_Å3_per_formula_unit": 27.4, "electronic_permittivity_tensor": [[14.3, 0, 0], [0, 14.3, 0], [0, 0, 14.4]], "born_charges_e": [{"site": "Mg1", "mean": 1.98, "tensor": [[1.97, 0, 0], [0, 1.97, 0], [0, 0, 1.98]]}, {"site": "Mg2", "mean": 1.85, "tensor": [[1.84, 0, 0], [0, 1.84, 0], [0, 0, 1.86]]}, {"site": "Sn", "mean": -3.69, "tensor": [[-3.64, 0, 0], [0, -3.64, 0], [0, 0, -3.79]]}, {"site": "Si", "mean": -3.96, "tensor": [[-4.0, 0, 0], [0, -4.0, 0], [0, 0, -3.88]]}]}, "ground_state": {"method": "r²SCAN", "program": "dft", "energy_above_hull_meV_per_atom": 20, "magnetic_order": "none"}, "notes_on_the_results": {"notes": ["Those differ slightly, which adds to the error of any difference between the runs, and can by itself fail a check.", "The field's first k-mesh was too coarse, so HSE06's response is from a finer one.", "Where the gap without exact exchange is narrow or closed, as it is here, HSE06's electronic permittivity can be far off.", "Spin–orbit coupling more than halves the gap in r²SCAN, so these values, which leave it out, may be far off.", "The remaining notes are on the crystal's structure and ground state.", "In r²SCAN, a gap as narrow as this crystal's is often half the real one, or less."]}, "run_times": {"this_property": ["HSE06 single point (6 atoms, 64 k-points): 10 s on 16 vCPUs (Intel Xeon).", "HSE06 DFPT permittivity and Born charges with their ground state (6 atoms, 64 k-points): 16 min on 16 vCPUs (Intel Xeon).", "r²SCAN DFPT permittivity and Born charges with their ground state (6 atoms, 64 k-points): 48 s on 4 vCPUs (Intel Xeon).", "r²SCAN DFPT permittivity and Born charges with their ground state (6 atoms, 196 k-points, 11×11×11 k-mesh for the density and further k-points of its own for the field's response): 75 s on 16 vCPUs (Intel Xeon).", "HSE06 DFPT permittivity and Born charges with their ground state (6 atoms, 256 k-points, further k-points of its own for the field's response): 39 min on 32 vCPUs (Intel Xeon).", "Together these used 26 vCPU-hours."]}}